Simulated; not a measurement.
{"formula": "HfCoPtZn", "space_group": "F-43m", "property": "orbital make-up of the electronic states", "method": {"name": "r²SCAN, with Löwdin's projections of the states", "program": "our DFT code", "known_error": "In our tests on 61 crystals, our DFT code and VASP agreed within 0.05 eV on a centre and 1 point on a share nine times in ten, but another choice of orbitals often changes a share by 10 to 60% of itself, and typically moves a centre by 0.1 eV, or by 0.3 for an early metal's d and 0.7 for a metal's p."}, "notes": ["Our DFT code projects the states on free atoms' orbitals, made orthogonal by Löwdin's method, and our own script averages over energy, so counts and shares are approximate.", "A shell's centre is the mean energy of the middle 80% of its filled states, over all its element's atoms, and its marks are the means around their 10% and 90% points. Its count includes its share of the bonds, so a formally empty shell has one too.", "In our tests against measurement (in arXiv:1505.05245 and arXiv:2007.11150), r²SCAN put the d states of Zn and Cd 1.6 to 3.2 eV too high.", "Energies are from the Fermi level, and states are counted down to −12 eV, or −17 for Hf 5d and Zn 3d. A shell may have gaps between its marks, so its centre is a mean and needn't be a level. Weight in a distant band can pull a mark far out, and the centre too.", "Densities of states are of both spins, and are converged to about 5%, except beside narrow peaks and in dips. Those at the Fermi level are averaged over about 0.1 eV, so beside a steep edge they take in its tail.", "The rest of the states lies in shells that aren't named, such as most elements' outer s, or in no orbital, as between the atoms. Most metals' empty p shells aren't projected on, so their neighbours' counts and shares take in part of that weight.", "These states are calculated without spin–orbit coupling, which would split Hf 5d and Pt 5d.", "The remaining notes are on the crystal's structure and ground state.", "r²SCAN puts the magnetic metals Cr, Fe and Co too low in energy beside many of their compounds, so one that has been made can seem unstable, most of all where that element is among its competing phases.", "r²SCAN can give a metal moments that are too large, or that the real one lacks, and can choose the wrong order."], "caution": "The crystal's structure or ground state is in some doubt; see the notes after the results.", "values": {"filled_shells": {"Hf 5d": {"electrons_per_atom": 3.3, "centre_eV": -3.01, "lower_mark_eV": -6.2, "upper_mark_eV": -0.6}, "Co 3d": {"electrons_per_atom": 7.8, "centre_eV": -2.14, "lower_mark_eV": -3.9, "upper_mark_eV": -1.0}, "Pt 5d": {"electrons_per_atom": 8.9, "centre_eV": -4.16, "lower_mark_eV": -5.8, "upper_mark_eV": -2.5}, "Zn 3d": {"electrons_per_atom": 10.0, "centre_eV": -7.26, "lower_mark_eV": -7.4, "upper_mark_eV": -6.5}}, "states_at_the_fermi_level_per_eV_per_atom": 0.28, "mean_states_per_eV_per_atom_in_ranges_from_the_fermi_level": {"−1.5 to 0 eV": 0.74, "−0.3 to 0 eV": 0.29, "0 to 0.3 eV": 0.28, "0 to 1.5 eV": 0.41}, "shares_at_the_fermi_level_percent": {"Hf 5d": 43, "Co 3d": 18, "Pt 5d": 12, "Zn 3d": 1, "the rest": 26}, "states_at_the_fermi_level_per_eV_per_atom_of_its_element": {"Hf 5d": 0.48, "Co 3d": 0.2, "Pt 5d": 0.13, "Zn 3d": 0.009}}, "structure": {"cell": {"a": 6.23}, "sites": [["Hf", "4a", 0, 0, 0], ["Co", "4c", 0.25, 0.25, 0.25], ["Pt", "4d", 0.75, 0.75, 0.75], ["Zn", "4b", 0.5, 0.5, 0.5]], "relaxed_in": "r²SCAN", "starting_structure": "a calculated one from the Alexandria database"}, "ground_state": {"method": "r²SCAN", "program": "our DFT code", "energy_above_hull_meV_per_atom": 27, "magnetic_order": "antiferromagnetic"}, "notes_on_the_results": {"notes": ["Within 1.5 eV of the Fermi level the density of states, per eV and atom and averaged over about 0.1 eV, is highest (1.75) at the lower end of that range. Within 1.5 eV of the Fermi level it is lowest (0.28) at the Fermi level.", "The remaining notes are on the crystal's structure and ground state.", "The crystal's relaxation moved far from the starting structure.", "The crystal's relaxation began in space group I-4m2 with 4 atoms in the primitive cell, and ended within 0.03 Å of the higher symmetry of space group F-43m."]}, "run_times": {"this_property": ["Our DFT code, r²SCAN single point with density of states (8 atoms, 384 k-points, 2,475-point k-mesh for the density of states, spin-polarised): 42 s on 16 vCPUs (AMD EPYC)."]}}